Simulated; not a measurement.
{"formula": "Sr2Mg3H10", "space_group": "C2/m", "property": "Seebeck coefficient against doping and temperature", "of": {"carriers": "holes"}, "method": {"name": "Boltzmann equation at a constant relaxation time, on HSE06's bands with spin–orbit coupling, as our own script fitted them to its levels and r²SCAN's", "program": "The DFT code and BoltzTraP2 26.3.1", "known_error": "In our only tests with gaps over 1 eV in r²SCAN, on three oxides and TiCoSb, whose gaps reach 2.2 eV, it fell short of all 14 measured coefficients, typically by a third. Our checks add no k-points between the lines that a note describes, so a value can occasionally be off by several times what they show, above all where many bands cross near an edge, as in a supercell."}, "notes": ["Each mass is that of one parabolic band with as many holes and the same conductivity or Seebeck coefficient.", "The values without an axis are for grains of all orientations side by side. In so low a symmetry the axes are the conductivity's principal ones, which are found anew at each doping and temperature.", "While one sign of carrier conducts, the coefficient depends on how the relaxation time changes with energy, and not on its length. The second set of values has scattering in proportion to the density of states, which in doped crystals missed measurements by more, nearly always falling short, and sometimes had the wrong sign.", "The highest power factor is sought among the dopings of 10¹⁷ to 10²¹ per cm³ that give the coefficient the carriers' own sign, and leave the Fermi level within 0.5 eV of the gap.", "Doping only moves the Fermi level in the static crystal's bands, which is crude at 10²¹ per cm³. Phonon drag and polarons are left out, and whether the crystal can be so doped or so heated isn't calculated.", "The remaining notes are on the crystal's structure and ground state.", "The gap in r²SCAN is typically 20 to 30% too narrow, by our tests."], "values": {"net_doping_per_cm3": [1e+18, 1e+19, 1e+20, 1e+21], "seebeck_coefficient_microvolt_per_K": {"300 K": [585, 388, 203, 63], "600 K": [681, 483, 288, 112], "900 K": [727, 529, 332, 143]}, "seebeck_coefficient_with_scattering_by_density_of_states_microvolt_per_K": {"300 K": [516, 320, 138, 51], "600 K": [626, 428, 238, 104], "900 K": [693, 495, 301, 136]}, "seebeck_coefficient_by_axis_microvolt_per_K": {"best conducting": {"300 K": [601, 404, 220, 79], "600 K": [701, 503, 308, 123], "900 K": [740, 542, 344, 148]}, "second": {"300 K": [573, 376, 189, 22], "600 K": [653, 455, 259, 85], "900 K": [705, 506, 310, 135]}, "third": {"300 K": [553, 356, 166, 23], "600 K": [632, 434, 238, 67], "900 K": [682, 484, 288, 113]}}, "conductivity_over_relaxation_time_1e18_per_ohm_m_s": {"300 K": [0.024, 0.24, 2.3, 18], "600 K": [0.02, 0.2, 2.0, 17], "900 K": [0.018, 0.18, 1.8, 16]}, "conductivity_over_relaxation_time_by_axis_1e18_per_ohm_m_s": {"best conducting": {"300 K": [0.039, 0.39, 3.9, 38], "600 K": [0.038, 0.38, 3.8, 37], "900 K": [0.037, 0.37, 3.6, 35]}, "second": {"300 K": [0.023, 0.23, 2.1, 12], "600 K": [0.016, 0.16, 1.5, 10], "900 K": [0.013, 0.13, 1.2, 9.7]}, "third": {"300 K": [0.01, 0.1, 0.91, 3.7], "600 K": [0.0062, 0.061, 0.57, 3.2], "900 K": [0.0044, 0.044, 0.42, 2.9]}}, "fermi_level_below_the_valence_band_top_eV": {"300 K": [-0.11, -0.05, 0.02, 0.14], "600 K": [-0.28, -0.16, -0.04, 0.13], "900 K": [-0.48, -0.3, -0.11, 0.11]}, "conductivity_mass_in_electron_masses": {"300 K": [1.2, 1.2, 1.2, 1.6], "600 K": [1.4, 1.4, 1.4, 1.7], "900 K": [1.6, 1.6, 1.6, 1.8]}, "seebeck_mass_in_electron_masses": {"300 K": [2.0, 2.0, 2.1, 2.1], "600 K": [2.1, 2.1, 2.1, 2.1], "900 K": [2.0, 2.0, 2.0, 1.9]}, "highest_power_factor_over_relaxation_time_1e10_W_per_m_K2_s": {"300 K": 11, "600 K": 24, "900 K": 34}, "doping_at_that_power_factor_per_cm3": {"300 K": 3e+20, "600 K": 5e+20, "900 K": 7e+20}, "seebeck_coefficient_at_that_power_factor_microvolt_per_K": {"300 K": 132, "600 K": 164, "900 K": 170}, "gap_of_these_bands_eV": 3.87}, "structure": {"cell": {"a": 17.508, "b": 5.68, "c": 7.419, "beta": 111.31}, "sites": [["Sr", "4i", 0.1161, 0, 0.7211], ["Sr", "4i", 0.2196, 0, 0.3145], ["Mg", "4g", 0, 0.2428, 0], ["Mg", "4i", 0.3251, 0, 0.9805], ["Mg", "4i", 0.4247, 0, 0.5515], ["H", "4e", 0.25, 0.25, 0], ["H", "4h", 0, 0.2695, 0.5], ["H", "4i", 0.0157, 0, 0.1886], ["H", "4i", 0.262, 0, 0.7124], ["H", "4i", 0.3645, 0, 0.2574], ["H", "4i", 0.4791, 0, 0.8224], ["H", "8j", 0.1134, 0.2291, 0.0277], ["H", "8j", 0.1534, 0.2561, 0.4825]], "relaxed_in": "r²SCAN", "starting_structure": "a calculated one from the Materials Project"}, "ground_state": {"method": "r²SCAN", "program": "dft", "energy_above_hull_meV_per_atom": 1, "magnetic_order": "none"}, "notes_on_the_results": {"notes": ["The bands are r²SCAN's, corrected by a fit to HSE06's own levels at 36 k-points. Near the edges the fit misses a point that is left out of it by about 2 meV, on average.", "The bands have a gap of 3.87 eV, against a gap of 3.44 eV in r²SCAN with spin–orbit coupling.", "Within 0.3 eV of their top, the valence bands have maxima at a point near k = (0.99, 0.29, 0) (2 valleys) and at the zone-boundary point k = (0.5, 0.5, 0) (one valley, 0.22 eV lower). Here k is in the reciprocal axes of the conventional cell. Valleys with a barrier of under 15 meV between them count as one. Where two bands cross, the interpolation can make the crossing look like a valley.", "The sums count the calculated bands' states within 1.2 eV of the band edges, with BoltzTraP2's limit on the Fermi function's argument (fd._FD_XMAX) set to 60. For the second set, our script finds the mean squared velocity at each energy in bins of 0.005 meV, on up to eight randomly shifted k-meshes.", "BoltzTraP2 interpolated the bands from 711 k-points that symmetry leaves distinct, and misses further points near the edges by about 1 meV. The crystal's lattice planes lie up to 8.2 Å apart, so each k-point near a band edge was put on a line of 16 across the zone, at right angles to those planes. As a check, the sums were repeated with lines of half as many, and with a Fourier series that is smoother from one line to the next, each time with other random shifts. That changes the given tables of Seebeck coefficients and conductivities by 1% or less, with a coefficient's size taken as at least 86 μV/K and at most 500."]}, "run_times": {"this_property": ["r²SCAN+SOC single point with band energies, 7 runs (30 atoms, 36 k-points): from 10 s (bands at 6 k-points) to 51 s (bands at 106 k-points) on 16 vCPUs (AMD EPYC), summing to 3.3 min.", "Gaussian-process model of a hybrid's correction to the bands, 3 runs: 2 s each on 4 vCPUs (Intel Xeon), summing to 6 s.", "HSE06+SOC single point with band energies, 2 runs (30 atoms, 15 k-points, light settings): 81 s (bands at 12 k-points) and 1.8 min (bands at 18 k-points) on 16 vCPUs (AMD EPYC).", "r²SCAN+SOC single point with band energies, 4 runs (30 atoms, 36 k-points): from 70 s (bands at 96 k-points) to 4.3 min (bands at 97 k-points) on 16 vCPUs (Intel Xeon), summing to 8.8 min.", "BoltzTraP2, band interpolation and Boltzmann transport, 3 runs (30 atoms, 9 bands): from 13 s (473 irreducible k-points) to 18 s (711 irreducible k-points) on 4 vCPUs (AMD EPYC), summing to 46 s.", "BoltzTraP2, band interpolation and search for valleys (30 atoms, 9 bands, 331 irreducible k-points): 3 s on 4 vCPUs (AMD EPYC).", "Together these used 4.2 vCPU-hours."]}}